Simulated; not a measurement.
{"fragment": "BH2", "formula": "BH2", "covered_by": "hfac*, 2 in the cell, or 1.3 a nm²", "abbreviations": {"hfac": "hexafluoroacetylacetonate, C5HO2F6"}, "face": "Ru(0001)", "about": "Part of a network of reactions for the thermal atomic layer deposition of Ru on itself. The slab was cut from the crystal at rev-vdW-DF2's lattice (a = 2.711, c = 4.276 Å), and is 6.4 Å thick, with its lowest 50% of atoms held. In rev-vdW-DF2's tests of this slab with Cl, CO and an adatom, a finer k-mesh than the energies' moved an energy of adsorption by up to 0.01 eV (0.5%), a wider cell (where the site was the same) by 0.01 eV (0.6%), and more held layers by 0.07 eV (3.3%), where the percentages are of those energies' mean size.", "method": "Plane-wave PAW DFT in our DFT code. rev-vdW-DF2 made the structures and vibrations, from starts that learned potentials proposed, and r²SCAN+rVV10, optB88-vdW and RPBE are single points on those structures. optB88-vdW is close kin to rev-vdW-DF2, so their agreement shows little. RPBE has no dispersion, so it binds large fragments too weakly, to the slab and to each other. A star marks what is adsorbed. Energies are electronic, with no zero-point energy unless they say so. PET-MAD ran with D3 dispersion. The slab is Ru100, with its lowest 50 atoms held, in a cell of 1.59 nm² by 25 Å, with a dipole correction. Its k-mesh is 2×2 shifted for structures and 3×3 shifted for energies, which are extrapolated from a Gaussian smearing of 0.2 eV. Each energy had a search for lower electronic states. rev-vdW-DF2's also tested for a magnet, and the other methods have spin only where it found one. In a bond or a structure the slab's atoms are marked (s) and the layer's (l), and z is from the slab's highest atom under the layer alone. Atoms count as bonded within 1.22 times the sum of their covalent radii plus 0.1 Å, and hollows of different stacking aren't told apart. Wavenumbers are with the slab held still, so by the reduced mass the stretch of a bond to one of its atoms is too low, by up to about half where that atom is much the lighter. The layer is held still too, so the stretch of a heavy atom's bond to one of its light atoms can be several times too low. The layer's copies are spectators, and whatever the equation names is added to them. Every structure has that same count, which stay whole on the slab but are arranged anew, and its energy is taken against the layer alone, as its own search arranged it, which needn't be the lowest way. What is added can squeeze the spectators into the rest of a small cell, which can cost more than on a wide face at this coverage. Only a metal atom that is added, bare or in a complex, may bond to spectators, and not if one of its ligands is their like. Any other bond to one counts as another species, and so as another step. Whether such a layer would form, or last at a process's temperature, isn't tested here.", "the_layer_alone_in_rev-vdW-DF2": {"copies_by_their_bonds": {"C to 1 Ru (×2); C to 2 Ru; O to 2 Ru (×2)": 2}}, "known_errors": ["Against 9 binding energies of H, O and small molecules on Ru, Rh and Ir, derived from measurements, the mean absolute error was 0.33 eV (29% of the mean size) in rev-vdW-DF2, 0.49 (43%) in r²SCAN+rVV10, 0.33 (29%) in optB88-vdW and 0.29 (25%) in RPBE. In rev-vdW-DF2, all of them were too strong. RPBE's error is mostly that of NH₃ and two alkanes, which it binds too weakly or not at all. In rev-vdW-DF2, 7 differences between them of over 0.2 eV (0.61 on average) were 25% off, and 100% had the right sign. So rev-vdW-DF2 missed our pass mark (0.2 eV and 25%, with differences under 50% off and 85% right in sign). Trends between faces are barely tested. No measured case had a halogen, a precursor or a large ligand, or was on Mo or a compound.", "That check is of clean faces. Among spectators only two values were checked, water's binding among O on Ru and CO's barrier to burning among O on Rh (with 0.44 of a layer, against the measured 0.5), and the mean absolute error was 0.18 eV (20% of the mean size) in rev-vdW-DF2, 0.33 (37%) in r²SCAN+rVV10, 0.18 (21%) in optB88-vdW and 0.27 (30%) in RPBE. These are too few for a pass.", "A lower arrangement may exist. A fragment that is no step's reactant has seldom had such a start.", "Of 161 random states and tops on covered faces, a search twice as long from another seed found one lower by over 0.1 eV for 29 (18%), by 1.12 eV at most, and only a higher one for 25. It found one for 1 of the 2 that had none.", "In 14 random cases with no spin in the narrower cells, VASP's r²SCAN+rVV10 gave the saddles' heights over their two ends within 0.008 eV of this program's on average (1.0% of their mean size), and 0.04 eV at worst."], "search": "The learned potential PET-MAD relaxed 73 starts, and then 48 changes to the lowest. Some were set aside, as a spectator broke up (11 starts); it bonded to a spectator (2 starts). Another learned potential relaxed the lowest again. DFT relaxed 4 of the proposed structures.", "reaction": "BH3(g) → BH2* + 0.5 H2(g)", "its_energy_eV": {"covered": {"rev-vdW-DF2": -2.35, "r²SCAN+rVV10": -2.61, "optB88-vdW": -2.14, "RPBE": -1.78, "range": "0.83 eV, 37% of their mean size (0.47 eV without RPBE)", "signs": "agree"}, "clean": {"rev-vdW-DF2": -2.3, "r²SCAN+rVV10": -2.56, "optB88-vdW": -2.09, "RPBE": -1.78}}, "rise_from_the_clean_face_eV": {"rev-vdW-DF2": -0.05, "r²SCAN+rVV10": -0.05, "optB88-vdW": -0.05, "RPBE": -0.01, "range": "0.04 eV, of values near zero (0.00 eV without RPBE)", "signs": "too near zero to tell"}, "in_rev-vdW-DF2": {"bonded": "B to 3 Ru; H to 1 Ru (×2)", "bonded_on_the_clean_face": "B to 3 Ru; H to 1 Ru (×2)", "bonds_to_the_slab_Å": {"B1–Ru(s)": [2.07, 2.08, 2.11], "H2–Ru(s)": [1.85], "H3–Ru(s)": [1.86]}, "own_bonds_Å": {"B1–H2": 1.32, "B1–H3": 1.31}, "bader_charge_e": -0.15, "bader_charges_e": {"B1": 0.65, "H2": -0.4, "H3": -0.4}, "work_function_eV": {"the_layer_alone": 5.59, "with_it": 5.55}, "wavenumbers_cm-1": "369 414 501 521 604 800 1127 1816 1888", "to_the_nearest_spectators_Å": ["H3–F(l) 2.83", "H2–F(l) 3.89"], "structure_Å": "B1 0.00 0.00 1.23; H2 1.09 -0.52 1.74; H3 -1.10 -0.49 1.75; Ru(s) -1.43 -0.78 -0.06; Ru(s) 1.42 -0.79 -0.05; Ru(s) 0.00 1.68 -0.05; F(l) -3.69 0.14 2.71; F(l) 3.18 -3.69 2.57"}, "notes": ["Some of the clean face's values are from a cell of another width."], "run_times": ["a search for a fragment's layers with the learned potential PET-MAD (212 atoms): 6,185 s on 16 vCPUs (AMD EPYC).", "anneals by molecular dynamics, and relaxations with a learned potential, and not DFT (128 atoms): 89 s on one shared H100.", "relaxations with a learned potential, and not DFT, 2 runs (128 to 131 atoms): 2 s each on one shared H100.", "rev-vdW-DF2 relaxation of a slab in our DFT code, 8 runs (128 to 131 atoms): 179 to 499 s each on 16 vCPUs (AMD EPYC, Intel Xeon).", "a run of our DFT code that needed more memory (128 atoms): 363 s on 16 vCPUs (AMD EPYC).", "rev-vdW-DF2 single point on a slab in our DFT code, with a search for lower electronic states (128 atoms): 447 s on 32 vCPUs (AMD EPYC).", "a search for a fragment's poses with the learned potential PET-MAD (103 atoms): 123 s on 16 vCPUs (AMD EPYC).", "a search for a fragment's poses among spectators with the learned potential PET-MAD (131 atoms): 501 s on 16 vCPUs (Intel Xeon).", "rev-vdW-DF2 single point on a slab in our DFT code, with a search for lower electronic states, 3 runs (128 to 131 atoms): 69 to 1,001 s each on 16 vCPUs (AMD EPYC).", "r²SCAN+rVV10 single point on a slab in our DFT code, with a search for lower electronic states, 2 runs (128 to 131 atoms): 411 to 574 s each on 16 vCPUs (AMD EPYC, Intel Xeon).", "optB88-vdW single point on a slab in our DFT code, with a search for lower electronic states, 2 runs (128 to 131 atoms): 137 to 141 s each on 16 vCPUs (AMD EPYC).", "RPBE single point on a slab in our DFT code, with a search for lower electronic states, 2 runs (128 to 131 atoms): 94 to 119 s each on 16 vCPUs (AMD EPYC).", "rev-vdW-DF2 force constants of an adsorbate by finite differences in our DFT code (131 atoms): 791 s on 16 vCPUs (Intel Xeon)."]}